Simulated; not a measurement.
{"series": "Dopants on 6.25% of the Sb sites of GaSb (1.1×10²¹ cm⁻³)", "what_changes": "the dopant", "about": "These values are gathered from the members' own records, and the series may have further members that aren't given here. A pair of members is compared in the methods that have both. The methods disagree on it if two put it in opposite orders, each by more than any stated margin, and it's otherwise too close to tell if one is within that margin. Signs are counted likewise. A percentage is null where the mean size is within the margin. Agreement between methods doesn't show that they're right.", "quantities": [{"quantity": "free electrons for each dopant, with holes negative", "methods_and_checks": ["Plane-wave PAW calculations in VASP 6.6.1 (our patched build) of ordered supercells with the undoped lattice, on r²SCAN's structures (with rVV10 in a layered host), with no spin–orbit coupling. Our own script unfolds their bands onto the host's."], "agreement": {"margin": 0.15, "all methods": {"on_each_pair's_order": {"agree": 9, "disagree": 0, "too_close_to_tell": 6}}, "r²SCAN against HSE06": {"on_each_pair's_order": {"agree": 9, "disagree": 0, "too_close_to_tell": 6}, "mean_difference": 0.0, "mean_absolute_difference_as_percent_of_the_mean_size": 0.0}, "TASK against HSE06": {"on_each_pair's_order": {"agree": 9, "disagree": 0, "too_close_to_tell": 6}, "mean_difference": 0.0, "mean_absolute_difference_as_percent_of_the_mean_size": 0.0}, "LAK against HSE06": {"on_each_pair's_order": {"agree": 9, "disagree": 0, "too_close_to_tell": 6}, "mean_difference": 0.0, "mean_absolute_difference_as_percent_of_the_mean_size": 0.0}}}, {"quantity": "the change in the gap between the host's band edges, at the undoped lattice, in eV", "methods_and_checks": ["Plane-wave PAW calculations in VASP 6.6.1 (our patched build) of ordered supercells with the undoped lattice, on r²SCAN's structures (with rVV10 in a layered host), with no spin–orbit coupling. Our own script unfolds their bands onto the host's. None of these functionals has the carriers' dynamical screening, which narrows a real doped crystal's gap, and only the hybrid has part of their exchange. The gap's narrowing by carriers missed our check: for Si in β-Ga₂O₃ and Zn in GaAs, HSE06 gave only about 12% of that inferred from measurements, and the meta-GGAs about 5%. For 11 isovalent dopants in tetrahedral hosts and In₂O₃, HSE06's change of gap, with the lattice free, always had the measured sign, and a median error of 0.02 eV, or 18% (15 to 34% in the meta-GGAs). It missed our check on the differences between one host's dopants. The array's shape matters. For 147 dopants in two shapes of cell, scaled to one concentration, r²SCAN's change of gap differed by a median of 0.012 eV (28% of it), and for one in ten by over 0.04 eV, or more than its own size. The edges are the host's own, at Γ and at Γ, and each is the mean of any states that the dopant splits, at one k-point of the cell. Its own states, a split-off one or another valley may lie further into the gap."], "agreement": {"margin": 0.01, "all methods": {"on_each_pair's_order": {"agree": 15, "disagree": 0}}, "r²SCAN against HSE06": {"on_each_pair's_order": {"agree": 15, "disagree": 0}, "mean_difference": 0.0397, "mean_absolute_difference_as_percent_of_the_mean_size": 18.2}, "TASK against HSE06": {"on_each_pair's_order": {"agree": 15, "disagree": 0}, "mean_difference": 0.037, "mean_absolute_difference_as_percent_of_the_mean_size": 17.7}, "LAK against HSE06": {"on_each_pair's_order": {"agree": 15, "disagree": 0}, "mean_difference": 0.0235, "mean_absolute_difference_as_percent_of_the_mean_size": 10.8}}}, {"quantity": "the change in the gap once the lattice is free, in eV", "methods_and_checks": ["Plane-wave PAW calculations in VASP 6.6.1 (our patched build) of ordered supercells with the undoped lattice, on r²SCAN's structures (with rVV10 in a layered host), with no spin–orbit coupling. Our own script unfolds their bands onto the host's. None of these functionals has the carriers' dynamical screening, which narrows a real doped crystal's gap, and only the hybrid has part of their exchange. The gap's narrowing by carriers missed our check: for Si in β-Ga₂O₃ and Zn in GaAs, HSE06 gave only about 12% of that inferred from measurements, and the meta-GGAs about 5%. For 11 isovalent dopants in tetrahedral hosts and In₂O₃, HSE06's change of gap, with the lattice free, always had the measured sign, and a median error of 0.02 eV, or 18% (15 to 34% in the meta-GGAs). It missed our check on the differences between one host's dopants. The array's shape matters. For 147 dopants in two shapes of cell, scaled to one concentration, r²SCAN's change of gap differed by a median of 0.012 eV (28% of it), and for one in ten by over 0.04 eV, or more than its own size. The edges are the host's own, at Γ and at Γ, and each is the mean of any states that the dopant splits, at one k-point of the cell. Its own states, a split-off one or another valley may lie further into the gap. To that is added the undoped host's change of gap, in r²SCAN, under the strain that would free the doped cell."], "agreement": {"margin": 0.01, "all methods": {"on_each_pair's_order": {"agree": 14, "disagree": 0, "too_close_to_tell": 1}}, "r²SCAN against HSE06": {"on_each_pair's_order": {"agree": 15, "disagree": 0}, "mean_difference": 0.0397, "mean_absolute_difference_as_percent_of_the_mean_size": 24.6}, "TASK against HSE06": {"on_each_pair's_order": {"agree": 14, "disagree": 0, "too_close_to_tell": 1}, "mean_difference": 0.0368, "mean_absolute_difference_as_percent_of_the_mean_size": 23.9}, "LAK against HSE06": {"on_each_pair's_order": {"agree": 14, "disagree": 0, "too_close_to_tell": 1}, "mean_difference": 0.0237, "mean_absolute_difference_as_percent_of_the_mean_size": 14.7}}}, {"quantity": "the Fermi level's depth into the valence band, in eV", "methods_and_checks": ["Plane-wave PAW calculations in VASP 6.6.1 (our patched build) of ordered supercells with the undoped lattice, on r²SCAN's structures (with rVV10 in a layered host), with no spin–orbit coupling. Our own script unfolds their bands onto the host's. The rise of the absorption edge, or of the Fermi level over the valence edge, missed our check: for 10 donors in oxides and GaN, HSE06's was always above the measured one, by a median of 0.24 eV, or 82%, and the meta-GGAs' by 0.23 to 0.29 eV. It had the right order in 39 of the 41 pairs of one lab's samples that differ by over 0.05 eV. Between two shapes of cell, for 120 donors and acceptors in r²SCAN, the dopant's effect on the Fermi level differed by a median of 0.006 eV (2% of its depth), and for one in ten by over 0.04 eV (9%). Its effect on the mass differed by under 4% of the mass for nine in ten."], "agreement": {"margin": 0.03, "all methods": {"on_each_pair's_order": {"agree": 2, "disagree": 0, "too_close_to_tell": 1}}, "r²SCAN against HSE06": {"on_each_pair's_order": {"agree": 2, "disagree": 0, "too_close_to_tell": 1}, "mean_difference": -0.00233, "mean_absolute_difference_as_percent_of_the_mean_size": 0.6}, "TASK against HSE06": {"on_each_pair's_order": {"agree": 2, "disagree": 0, "too_close_to_tell": 1}, "mean_difference": 0.024, "mean_absolute_difference_as_percent_of_the_mean_size": 6.6}, "LAK against HSE06": {"on_each_pair's_order": {"agree": 2, "disagree": 0, "too_close_to_tell": 1}, "mean_difference": -0.000667, "mean_absolute_difference_as_percent_of_the_mean_size": 0.5}}}, {"quantity": "the holes' optical mass, in free electron masses", "methods_and_checks": ["Plane-wave PAW calculations in VASP 6.6.1 (our patched build) of ordered supercells with the undoped lattice, on r²SCAN's structures (with rVV10 in a layered host), with no spin–orbit coupling. Our own script unfolds their bands onto the host's. The masses missed our check against measured plasma energies: for 10 pairs of host and dopant, HSE06's median error was 32%, and the meta-GGAs' 19 to 34%. In HSE06, Mo in In₂O₃ got no mass, and counts as a miss. P in Ge was within 1%, Sn in In₂O₃ about 10% too light, C in GaAs 45% too heavy, and Nb in SrTiO₃ 65% too light. Two labs' masses for Al in ZnO themselves differ by a factor of 1.8. Between two shapes of cell, for 120 donors and acceptors in r²SCAN, the dopant's effect on the Fermi level differed by a median of 0.006 eV (2% of its depth), and for one in ten by over 0.04 eV (9%). Its effect on the mass differed by under 4% of the mass for nine in ten."], "agreement": {"margin": 0.03, "all methods": {"on_each_pair's_order": {"agree": 0, "disagree": 0, "too_close_to_tell": 3}}, "r²SCAN against HSE06": {"on_each_pair's_order": {"agree": 0, "disagree": 0, "too_close_to_tell": 3}, "mean_difference": 0.002, "mean_absolute_difference_as_percent_of_the_mean_size": 0.6}, "TASK against HSE06": {"on_each_pair's_order": {"agree": 0, "disagree": 0, "too_close_to_tell": 3}, "mean_difference": -0.0113, "mean_absolute_difference_as_percent_of_the_mean_size": 3.2}, "LAK against HSE06": {"on_each_pair's_order": {"agree": 0, "disagree": 0, "too_close_to_tell": 3}, "mean_difference": 0.00833, "mean_absolute_difference_as_percent_of_the_mean_size": 2.4}}}, {"quantity": "the holes' optical mass over that of the undoped host's rigid bands with as many, less one, in %", "methods_and_checks": ["Plane-wave PAW calculations in VASP 6.6.1 (our patched build) of ordered supercells with the undoped lattice, on r²SCAN's structures (with rVV10 in a layered host), with no spin–orbit coupling. Our own script unfolds their bands onto the host's. Between two shapes of cell, for 120 donors and acceptors in r²SCAN, the dopant's effect on the Fermi level differed by a median of 0.006 eV (2% of its depth), and for one in ten by over 0.04 eV (9%). Its effect on the mass differed by under 4% of the mass for nine in ten."], "agreement": {"margin": 8.0, "all methods": {"on_each_pair's_order": {"agree": 0, "disagree": 0, "too_close_to_tell": 3}}, "r²SCAN against HSE06": {"on_each_pair's_order": {"agree": 0, "disagree": 0, "too_close_to_tell": 3}, "mean_difference": 1.0, "mean_absolute_difference_as_percent_of_the_mean_size": null}, "TASK against HSE06": {"on_each_pair's_order": {"agree": 0, "disagree": 0, "too_close_to_tell": 3}, "mean_difference": 1.33, "mean_absolute_difference_as_percent_of_the_mean_size": null}, "LAK against HSE06": {"on_each_pair's_order": {"agree": 0, "disagree": 0, "too_close_to_tell": 3}, "mean_difference": 1.0, "mean_absolute_difference_as_percent_of_the_mean_size": null}}}, {"quantity": "the rise of the vertical absorption edge with holes, at the undoped lattice, in eV", "methods_and_checks": ["Plane-wave PAW calculations in VASP 6.6.1 (our patched build) of ordered supercells with the undoped lattice, on r²SCAN's structures (with rVV10 in a layered host), with no spin–orbit coupling. Our own script unfolds their bands onto the host's. None of these functionals has the carriers' dynamical screening, which narrows a real doped crystal's gap, and only the hybrid has part of their exchange. The rise of the absorption edge, or of the Fermi level over the valence edge, missed our check: for 10 donors in oxides and GaN, HSE06's was always above the measured one, by a median of 0.24 eV, or 82%, and the meta-GGAs' by 0.23 to 0.29 eV. It had the right order in 39 of the 41 pairs of one lab's samples that differ by over 0.05 eV."], "agreement": {"margin": 0.03, "all methods": {"on_each_pair's_order": {"agree": 3, "disagree": 0}}, "r²SCAN against HSE06": {"on_each_pair's_order": {"agree": 3, "disagree": 0}, "mean_difference": 0.0443, "mean_absolute_difference_as_percent_of_the_mean_size": 9.8}, "TASK against HSE06": {"on_each_pair's_order": {"agree": 3, "disagree": 0}, "mean_difference": 0.0543, "mean_absolute_difference_as_percent_of_the_mean_size": 12.0}, "LAK against HSE06": {"on_each_pair's_order": {"agree": 3, "disagree": 0}, "mean_difference": 0.0143, "mean_absolute_difference_as_percent_of_the_mean_size": 3.2}}}, {"quantity": "the lattice's mean linear strain over the dopants' density, in Å³", "methods_and_checks": [{"for": ["C", "O", "Si", "Ge"], "about": "r²SCAN in VASP 6.6.1 (our patched build): the stress of an ordered supercell, relaxed at the undoped lattice, over the host's stiffness. Against measured lattices, for 17 dopants in Si, Ge, diamond, GaAs, GaSb and two oxides, the median error in the strain over the dopants' density was 0.25 Å³, or 9%, with every sign right, which passed our check. In those oxides, Nb's in SrTiO₃ was 1% too large, and Sn's in In₂O₃ 37% too small. It has no layered host."}, {"for": ["S", "Se", "Te"], "about": "r²SCAN in VASP 6.6.1 (our patched build): the stress of an ordered supercell, relaxed at the undoped lattice, over the host's stiffness. Against measured lattices, for 17 dopants in Si, Ge, diamond, GaAs, GaSb and two oxides, the median error in the strain over the dopants' density was 0.25 Å³, or 9%, with every sign right, which passed our check. In those oxides, Nb's in SrTiO₃ was 1% too large, and Sn's in In₂O₃ 37% too small. It has no layered host. "}]}, {"quantity": "the scattering potential for holes, in eV Å³", "methods_and_checks": ["Plane-wave PAW calculations in VASP 6.6.1 (our patched build) of ordered supercells with the undoped lattice, on r²SCAN's structures (with rVV10 in a layered host), with no spin–orbit coupling. Our own script unfolds their bands onto the host's. The array folds host states near the valence edge onto each other, and the dopant's self-consistent potential mixes them. The scattering potential is the root-mean-square matrix element between those that first become nearly level, about 0.32 eV from the edge and 0.73 Å⁻¹ apart, times the cell's volume. Where a second band is nearly level at the same wavevector, the mean includes the element with it too, which may be zero by symmetry. In the Born approximation the rate of scattering between them goes as its square. It isn't a mobility, and says nothing of scattering between other states. It's left out where the dopant mixes them strongly with further levels. It hasn't been checked against measurements."], "agreement": {"margin": 10.0, "all methods": {"on_each_pair's_order": {"agree": 3, "disagree": 0}}, "r²SCAN against HSE06": {"on_each_pair's_order": {"agree": 3, "disagree": 0}, "mean_difference": -3.67, "mean_absolute_difference_as_percent_of_the_mean_size": 7.1}, "TASK against HSE06": {"on_each_pair's_order": {"agree": 3, "disagree": 0}, "mean_difference": -1.0, "mean_absolute_difference_as_percent_of_the_mean_size": 9.2}, "LAK against HSE06": {"on_each_pair's_order": {"agree": 3, "disagree": 0}, "mean_difference": -4.67, "mean_absolute_difference_as_percent_of_the_mean_size": 7.6}}}, {"quantity": "the Fermi level's depth into the conduction band, in eV", "methods_and_checks": ["Plane-wave PAW calculations in VASP 6.6.1 (our patched build) of ordered supercells with the undoped lattice, on r²SCAN's structures (with rVV10 in a layered host), with no spin–orbit coupling. Our own script unfolds their bands onto the host's. The rise of the absorption edge, or of the Fermi level over the valence edge, missed our check: for 10 donors in oxides and GaN, HSE06's was always above the measured one, by a median of 0.24 eV, or 82%, and the meta-GGAs' by 0.23 to 0.29 eV. It had the right order in 39 of the 41 pairs of one lab's samples that differ by over 0.05 eV. Between two shapes of cell, for 120 donors and acceptors in r²SCAN, the dopant's effect on the Fermi level differed by a median of 0.006 eV (2% of its depth), and for one in ten by over 0.04 eV (9%). Its effect on the mass differed by under 4% of the mass for nine in ten."], "agreement": {"margin": 0.03, "all methods": {"on_each_pair's_order": {"agree": 2, "disagree": 0, "too_close_to_tell": 1}}, "TASK against r²SCAN": {"on_each_pair's_order": {"agree": 2, "disagree": 0, "too_close_to_tell": 1}, "mean_difference": -0.0127, "mean_absolute_difference_as_percent_of_the_mean_size": 4.5}, "LAK against r²SCAN": {"on_each_pair's_order": {"agree": 2, "disagree": 0, "too_close_to_tell": 1}, "mean_difference": -0.074, "mean_absolute_difference_as_percent_of_the_mean_size": 9.5}, "HSE06 against r²SCAN": {"on_each_pair's_order": {"agree": 1, "disagree": 0}, "mean_difference": -0.0105, "mean_absolute_difference_as_percent_of_the_mean_size": 1.4}}}, {"quantity": "the electrons' optical mass, in free electron masses", "methods_and_checks": ["Plane-wave PAW calculations in VASP 6.6.1 (our patched build) of ordered supercells with the undoped lattice, on r²SCAN's structures (with rVV10 in a layered host), with no spin–orbit coupling. Our own script unfolds their bands onto the host's. The masses missed our check against measured plasma energies: for 10 pairs of host and dopant, HSE06's median error was 32%, and the meta-GGAs' 19 to 34%. In HSE06, Mo in In₂O₃ got no mass, and counts as a miss. P in Ge was within 1%, Sn in In₂O₃ about 10% too light, C in GaAs 45% too heavy, and Nb in SrTiO₃ 65% too light. Two labs' masses for Al in ZnO themselves differ by a factor of 1.8. Between two shapes of cell, for 120 donors and acceptors in r²SCAN, the dopant's effect on the Fermi level differed by a median of 0.006 eV (2% of its depth), and for one in ten by over 0.04 eV (9%). Its effect on the mass differed by under 4% of the mass for nine in ten."], "agreement": {"margin": 0.02, "all methods": {"on_each_pair's_order": {"agree": 0, "disagree": 0, "too_close_to_tell": 3}}, "TASK against r²SCAN": {"on_each_pair's_order": {"agree": 0, "disagree": 0, "too_close_to_tell": 3}, "mean_difference": -0.000667, "mean_absolute_difference_as_percent_of_the_mean_size": 0.3}, "LAK against r²SCAN": {"on_each_pair's_order": {"agree": 1, "disagree": 0, "too_close_to_tell": 2}, "mean_difference": 0.00833, "mean_absolute_difference_as_percent_of_the_mean_size": 3.8}, "HSE06 against r²SCAN": {"on_each_pair's_order": {"agree": 0, "disagree": 0, "too_close_to_tell": 1}, "mean_difference": -0.0035, "mean_absolute_difference_as_percent_of_the_mean_size": 1.6}}}, {"quantity": "the electrons' optical mass over that of the undoped host's rigid bands with as many, less one, in %", "methods_and_checks": ["Plane-wave PAW calculations in VASP 6.6.1 (our patched build) of ordered supercells with the undoped lattice, on r²SCAN's structures (with rVV10 in a layered host), with no spin–orbit coupling. Our own script unfolds their bands onto the host's. Between two shapes of cell, for 120 donors and acceptors in r²SCAN, the dopant's effect on the Fermi level differed by a median of 0.006 eV (2% of its depth), and for one in ten by over 0.04 eV (9%). Its effect on the mass differed by under 4% of the mass for nine in ten."], "agreement": {"margin": 8.0, "all methods": {"on_each_pair's_order": {"agree": 1, "disagree": 0, "too_close_to_tell": 2}}, "TASK against r²SCAN": {"on_each_pair's_order": {"agree": 1, "disagree": 0, "too_close_to_tell": 2}, "mean_difference": 0.0, "mean_absolute_difference_as_percent_of_the_mean_size": null}, "LAK against r²SCAN": {"on_each_pair's_order": {"agree": 1, "disagree": 0, "too_close_to_tell": 2}, "mean_difference": 0.333, "mean_absolute_difference_as_percent_of_the_mean_size": null}, "HSE06 against r²SCAN": {"on_each_pair's_order": {"agree": 0, "disagree": 0, "too_close_to_tell": 1}, "mean_difference": -0.5, "mean_absolute_difference_as_percent_of_the_mean_size": null}}}, {"quantity": "the rise of the vertical absorption edge with electrons, at the undoped lattice, in eV", "methods_and_checks": ["Plane-wave PAW calculations in VASP 6.6.1 (our patched build) of ordered supercells with the undoped lattice, on r²SCAN's structures (with rVV10 in a layered host), with no spin–orbit coupling. Our own script unfolds their bands onto the host's. None of these functionals has the carriers' dynamical screening, which narrows a real doped crystal's gap, and only the hybrid has part of their exchange. The rise of the absorption edge, or of the Fermi level over the valence edge, missed our check: for 10 donors in oxides and GaN, HSE06's was always above the measured one, by a median of 0.24 eV, or 82%, and the meta-GGAs' by 0.23 to 0.29 eV. It had the right order in 39 of the 41 pairs of one lab's samples that differ by over 0.05 eV."], "agreement": {"margin": 0.03, "all methods": {"on_each_pair's_order": {"agree": 3, "disagree": 0}}, "TASK against r²SCAN": {"on_each_pair's_order": {"agree": 3, "disagree": 0}, "mean_difference": 0.00867, "mean_absolute_difference_as_percent_of_the_mean_size": 3.6}, "LAK against r²SCAN": {"on_each_pair's_order": {"agree": 3, "disagree": 0}, "mean_difference": -0.0903, "mean_absolute_difference_as_percent_of_the_mean_size": 14.6}, "HSE06 against r²SCAN": {"on_each_pair's_order": {"agree": 1, "disagree": 0}, "mean_difference": -0.0475, "mean_absolute_difference_as_percent_of_the_mean_size": 7.3}}}, {"quantity": "the scattering potential for electrons, in eV Å³", "methods_and_checks": ["Plane-wave PAW calculations in VASP 6.6.1 (our patched build) of ordered supercells with the undoped lattice, on r²SCAN's structures (with rVV10 in a layered host), with no spin–orbit coupling. Our own script unfolds their bands onto the host's. The array folds host states near the conduction edge onto each other, and the dopant's self-consistent potential mixes them. The scattering potential is the root-mean-square matrix element between those that first become nearly level, about 0.17 eV from the edge and 1.03 Å⁻¹ apart, times the cell's volume. Where a second band is nearly level at the same wavevector, the mean includes the element with it too, which may be zero by symmetry. In the Born approximation the rate of scattering between them goes as its square. It isn't a mobility, and says nothing of scattering between other states. It's left out where the dopant mixes them strongly with further levels. It hasn't been checked against measurements."], "agreement": {"margin": 10.0, "all methods": {"on_each_pair's_order": {"agree": 2, "disagree": 0, "too_close_to_tell": 1}}, "r²SCAN against HSE06": {"on_each_pair's_order": {"agree": 2, "disagree": 0, "too_close_to_tell": 1}, "mean_difference": -3.0, "mean_absolute_difference_as_percent_of_the_mean_size": 3.8}, "TASK against HSE06": {"on_each_pair's_order": {"agree": 2, "disagree": 0, "too_close_to_tell": 1}, "mean_difference": -3.0, "mean_absolute_difference_as_percent_of_the_mean_size": 3.8}, "LAK against HSE06": {"on_each_pair's_order": {"agree": 2, "disagree": 0, "too_close_to_tell": 1}, "mean_difference": -3.0, "mean_absolute_difference_as_percent_of_the_mean_size": 3.8}}}]}